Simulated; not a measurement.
{"material": "amorphous SiO₂/largely crystalline HfO₂ with an oxide layer of 50% Al and 50% Sn", "family": "dipole layers between amorphous silica and largely crystalline hafnia", "design": {"dopant": "Al", "codopant": "Sn", "share": 50}, "added_cations_1e14_per_cm2": {"Al": 3.63, "Sn": 3.63}, "method": "Learned potentials made this structure. NEP89 quenched the two films, and PET-MAD relaxed them, and then, with every mass set to 25 u, melted the middle of the stack at 5000 K, held it at 3200 K for 4.5 ps, cooled it to 1400 K in 9 ps and then to 100 K, and relaxed it. r²SCAN at 500 eV (PAW, Γ point, dipole correction) then relaxed it for up to 12 steps, towards 0.12 eV/Å. Atoms tagged 0 stayed where the potentials put them, and those tagged 2 moved as one body. The undoped stacks' and crystalline oxides' values were calculated beforehand in the DFT code, with the same PAW files. A threshold shift is the vacuum step of a blank, which is the same stack with a layer of HfO₂, less this stack's.", "check_against_measurements": "This method missed its check: for six elements, differences between mean shifts were 0.32 V off, where 0.25 was allowed and predicting no change gives 0.44. That supports a large change's direction, and not its size. The other quantities are unchecked. Measured with Al alone, in other stacks: +40 mV for each 10¹⁴/cm² (Suarez-Segovia et al., IEEE Electron Device Letters), and +0.12 V for 0.56 nm of its oxide (Zheng et al., IEEE Transactions on Electron Devices, 2022). No measured shift was compared for Sn.", "limits": "There is no silicon channel, gate metal or fixed charge, and the layer was put at the interface by hand. The potentials have no explicit long-range electrostatics. PET-MAD's energies favour large dipoles more than r²SCAN's do, so it probably exaggerates differences between layers. The slab's free faces can set its gap. The melt's height is fixed by an assumed volume for each oxide, which the added thickness mostly repeats.", "note": "This is one small glass. Its step scatters from glass to glass by 0.6 to 1.2 V, depending on the layer, so only the mean of many is a prediction. A state's shares are as the DFT code divides it among the atoms, and another division would give other shares.", "zero_of_the_shifts": "The blank only adds HfO₂ to HfO₂, which should shift nothing, yet its vacuum step lies 0.26 ± 0.05 V from that of the stack with no layer, for an unknown cause. So the zero of these shifts is unsure by about that much, and those from the blank were mostly more negative than the measured ones.", "threshold_shift_of_all_cells_V": {"mean": 0.034, "standard_error": 0.079, "cells": 118, "mean_from_the_stack_with_no_layer": 0.298}, "r2SCAN": {"vacuum_step_hafnia_less_silica_eV": -2.728, "slab_gap_eV": 2.804, "highest_filled_state_shares": {"O": 0.95, "Si": 0.01, "Hf": 0.02, "Sn": 0.0, "Al": 0.02}, "lowest_empty_state_shares": {"O": 0.53, "Si": 0.0, "Hf": 0.19, "Sn": 0.28, "Al": 0.0}, "threshold_shift_V": 1.054, "largest_force_left_eV_per_angstrom": 0.119, "dopants": {"Al": {"effective_coordination_number": 4.31, "oxygen_bond_angstrom": 1.811, "share_of_its_oxygens_on_Si": 0.31, "share_of_its_oxygens_on_Hf": 0.54}, "Sn": {"effective_coordination_number": 4.61, "oxygen_bond_angstrom": 2.019, "share_of_its_oxygens_on_Si": 0.18, "share_of_its_oxygens_on_Hf": 0.71}}, "Si_O_Si_bridges": 44, "oxygens_on_one_Si": 8, "O_O_bonds": 0}, "structure_from_the_learned_potentials": {"cell_angstrom": [10.5, 10.5, 29.0], "elements": "O O O Si O O O Si Si Si O O O O Si O O O O O O O O O O Si Si O O O Si Si O Si O O Si O O O Si Si Si O Si O O Si O O O O O O O O Si O Si O O Si Si O Si O Si Si O Si O O O Hf O O Hf O O Hf O O O Hf O O Hf Hf Hf O O Hf Hf O O O Hf Hf O O O O O O O Hf O Hf Hf Hf O O O O O O O Hf O O Hf O O Hf O Hf O O O Hf Hf O Hf O O O O O O O O Hf Hf O Sn Al O O O O O O Sn O O Sn O O O Al Al Sn Al O O O", "tags": "1001110110101101100000101001101011100010000010100111001000101100001101112212211111121222211122112122221221111212122211112211211111112121122221211111111111111111111111", "positions_angstrom": [[6.4, 0.034, 12.005], [8.244, 7.063, 5.115], [1.873, 1.411, 6.934], [2.672, 4.046, 11.931], [0.947, 6.92, 12.154], [2.445, 6.307, 10.061], [1.326, 9.439, 7.203], [7.485, 5.95, 10.91], [9.529, 2.578, 9.508], [7.905, 9.722, 8.41], [6.303, 2.405, 12.185], [9.821, 8.393, 6.393], [8.942, 6.386, 11.485], [10.319, 1.583, 13.184], [4.308, 3.884, 6.323], [1.241, 10.355, 11.752], [5.597, 3.392, 9.941], [9.495, 9.501, 8.74], [7.973, 9.884, 5.199], [5.726, 4.216, 5.6], [7.394, 2.097, 5.467], [3.8, 10.243, 7.428], [3.06, 8.261, 11.76], [7.485, 3.846, 7.516], [7.458, 5.92, 9.278], [7.238, 3.66, 5.903], [0.405, 1.994, 6.683], [0.033, 1.95, 10.597], [6.182, 6.749, 11.366], [1.698, 5.361, 7.67], [5.081, 10.447, 12.912], [2.68, 9.256, 8.051], [1.094, 4.035, 12.463], [2.645, 9.755, 11.231], [7.997, 2.185, 10.026], [7.784, 0.582, 7.529], [1.443, 4.853, 6.139], [3.001, 4.612, 5.629], [3.702, 3.013, 12.628], [8.394, 4.509, 5.125], [8.338, 4.94, 8.374], [3.43, 1.327, 7.324], [1.965, 6.646, 8.609], [0.536, 7.417, 8.666], [7.675, 9.758, 11.456], [4.382, 4.26, 7.927], [9.424, 4.193, 9.346], [0.031, 8.687, 7.796], [7.431, 8.528, 7.372], [2.52, 9.691, 9.614], [7.72, 8.519, 12.519], [9.967, 6.982, 14.28], [0.649, 3.451, 6.046], [0.347, 5.81, 5.336], [7.256, 9.559, 9.873], [4.195, 2.248, 6.236], [9.213, 5.822, 5.651], [9.158, 5.789, 7.278], [5.147, 2.676, 13.261], [9.852, 1.128, 5.803], [3.213, 5.54, 12.271], [10.447, 0.83, 11.785], [8.248, 0.815, 5.975], [3.086, 7.684, 7.99], [8.273, 8.459, 5.956], [10.147, 2.132, 8.079], [2.424, 6.786, 11.604], [4.136, 3.387, 9.292], [3.798, 1.894, 8.796], [6.867, 3.043, 10.844], [3.847, 0.125, 11.862], [2.939, 3.755, 10.329], [9.226, 1.018, 21.61], [5.303, 9.855, 22.31], [7.578, 2.15, 19.541], [4.029, 2.712, 23.508], [5.502, 6.175, 21.998], [7.59, 0.077, 17.865], [9.544, 7.845, 21.229], [0.265, 5.102, 18.308], [7.305, 7.608, 17.938], [6.8, 9.321, 20.372], [0.531, 4.025, 16.442], [2.922, 7.738, 23.254], [9.016, 4.312, 14.063], [1.134, 4.388, 21.815], [5.396, 2.642, 21.968], [7.856, 0.975, 23.146], [0.465, 6.384, 21.798], [1.369, 6.637, 19.91], [1.891, 9.727, 20.145], [6.332, 0.475, 19.325], [2.682, 4.391, 23.117], [3.483, 9.692, 23.703], [9.011, 3.829, 21.341], [7.218, 6.816, 20.942], [0.064, 2.586, 22.074], [1.848, 10.398, 16.452], [6.102, 8.123, 22.799], [6.951, 5.963, 23.495], [3.888, 4.295, 21.472], [6.417, 4.361, 21.591], [2.085, 4.141, 18.654], [8.816, 9.496, 23.108], [1.228, 8.333, 22.345], [9.556, 1.397, 19.098], [8.784, 1.682, 15.544], [5.86, 6.382, 17.6], [7.948, 4.222, 19.621], [8.077, 7.597, 22.669], [4.246, 6.484, 19.17], [9.225, 2.645, 23.627], [2.972, 3.934, 14.965], [1.551, 2.721, 23.68], [1.653, 6.146, 23.559], [1.206, 0.729, 22.139], [2.538, 6.833, 14.929], [8.212, 8.081, 19.572], [3.053, 9.538, 15.228], [0.757, 1.909, 20.041], [10.314, 9.825, 21.546], [3.956, 7.765, 21.596], [2.699, 1.372, 17.729], [4.036, 4.395, 19.212], [6.24, 0.032, 23.885], [4.355, 5.269, 15.216], [4.468, 10.152, 19.272], [4.622, 2.403, 19.743], [9.467, 3.467, 18.514], [2.725, 8.033, 19.365], [2.326, 3.197, 16.655], [9.459, 9.81, 19.708], [7.988, 4.289, 22.993], [9.157, 5.872, 19.389], [6.519, 0.914, 21.581], [1.422, 1.704, 15.5], [5.743, 3.94, 14.143], [6.75, 2.728, 23.476], [9.381, 6.021, 23.005], [3.906, 0.916, 21.632], [4.107, 6.003, 23.517], [10.234, 2.67, 14.792], [2.782, 1.111, 23.278], [4.127, 4.425, 17.184], [10.188, 5.541, 12.749], [8.467, 7.891, 14.027], [4.624, 7.221, 16.337], [6.16, 4.756, 18.911], [6.513, 5.254, 16.078], [2.12, 8.624, 17.618], [7.996, 9.014, 15.239], [0.22, 9.388, 15.649], [8.886, 10.346, 16.283], [5.164, 8.987, 13.638], [5.013, 1.207, 13.962], [2.909, 0.921, 19.676], [7.485, 4.404, 11.427], [10.357, 0.592, 17.508], [7.351, 6.529, 13.892], [3.964, 8.07, 14.833], [6.064, 7.44, 12.958], [0.877, 7.497, 15.661], [7.317, 4.895, 14.527], [0.058, 6.661, 17.189], [4.765, 6.678, 13.878], [9.119, 10.44, 11.549]]}, "structure_after_r2SCAN": {"cell_angstrom": [10.5, 10.5, 29.0], "elements": "O O O Si O O O Si Si Si O O O O Si O O O O O O O O O O Si Si O O O Si Si O Si O O Si O O O Si Si Si O Si O O Si O O O O O O O O Si O Si O O Si Si O Si O Si Si O Si O O O Hf O O Hf O O Hf O O O Hf O O Hf Hf Hf O O Hf Hf O O O Hf Hf O O O O O O O Hf O Hf Hf Hf O O O O O O O Hf O O Hf O O Hf O Hf O O O Hf Hf O Hf O O O O O O O O Hf Hf O Sn Al O O O O O O Sn O O Sn O O O Al Al Sn Al O O O", "tags": "1001110110101101100000101001101011100010000010100111001000101100001101112212211111121222211122112122221221111212122211112211211111112121122221211111111111111111111111", "positions_angstrom": [[6.242, -0.037, 11.916], [8.244, 7.063, 5.115], [1.873, 1.411, 6.934], [2.762, 4.066, 11.966], [1.02, 6.927, 12.23], [2.406, 6.277, 10.068], [1.326, 9.439, 7.203], [7.528, 5.944, 10.935], [9.531, 2.582, 9.499], [7.905, 9.722, 8.41], [6.411, 2.366, 12.214], [9.821, 8.393, 6.393], [8.986, 6.384, 11.525], [10.462, 1.571, 13.216], [4.308, 3.884, 6.323], [1.127, 10.25, 11.696], [5.593, 3.39, 9.988], [9.495, 9.501, 8.74], [7.973, 9.884, 5.199], [5.726, 4.216, 5.6], [7.394, 2.097, 5.467], [3.8, 10.243, 7.428], [3.085, 8.264, 11.712], [7.485, 3.846, 7.516], [7.481, 5.921, 9.304], [7.238, 3.66, 5.903], [0.405, 1.994, 6.683], [0.015, 1.966, 10.621], [6.237, 6.744, 11.424], [1.698, 5.361, 7.67], [5.011, 10.426, 12.949], [2.68, 9.256, 8.051], [1.194, 4.053, 12.558], [2.595, 9.748, 11.231], [7.994, 2.193, 9.993], [7.784, 0.582, 7.529], [1.443, 4.853, 6.139], [3.001, 4.612, 5.629], [3.829, 3.079, 12.679], [8.394, 4.509, 5.125], [8.338, 4.94, 8.374], [3.43, 1.327, 7.324], [1.965, 6.646, 8.609], [0.536, 7.417, 8.666], [7.617, 9.777, 11.474], [4.382, 4.26, 7.927], [9.432, 4.198, 9.347], [0.031, 8.687, 7.796], [7.431, 8.528, 7.372], [2.536, 9.722, 9.612], [7.722, 8.568, 12.583], [10.014, 7.007, 14.316], [0.649, 3.451, 6.046], [0.347, 5.81, 5.336], [7.276, 9.542, 9.881], [4.195, 2.248, 6.236], [9.213, 5.822, 5.651], [9.158, 5.789, 7.278], [5.262, 2.674, 13.29], [9.852, 1.128, 5.803], [3.296, 5.57, 12.255], [10.42, 0.832, 11.794], [8.248, 0.815, 5.975], [3.086, 7.684, 7.99], [8.273, 8.459, 5.956], [10.147, 2.132, 8.079], [2.466, 6.786, 11.594], [4.15, 3.383, 9.295], [3.798, 1.894, 8.796], [6.891, 3.04, 10.848], [3.696, 0.152, 12.006], [2.97, 3.74, 10.365], [9.454, 0.963, 21.734], [5.53, 9.799, 22.435], [7.778, 2.113, 19.709], [4.256, 2.657, 23.633], [5.729, 6.12, 22.122], [7.923, 0.114, 17.991], [9.772, 7.785, 21.368], [0.416, 5.075, 18.35], [7.459, 7.587, 18.068], [7.123, 9.265, 20.476], [0.682, 4.038, 16.516], [3.149, 7.682, 23.379], [9.144, 4.328, 14.118], [1.362, 4.333, 21.94], [5.623, 2.586, 22.092], [8.083, 0.92, 23.27], [0.692, 6.329, 21.922], [1.537, 6.609, 20.019], [2.208, 9.706, 20.307], [6.617, 0.398, 19.448], [2.909, 4.336, 23.242], [3.71, 9.637, 23.828], [9.235, 3.794, 21.463], [7.444, 6.758, 21.063], [0.291, 2.531, 22.199], [2.022, 10.377, 16.567], [6.329, 8.068, 22.924], [7.178, 5.907, 23.62], [4.116, 4.24, 21.597], [6.644, 4.305, 21.715], [2.236, 4.154, 18.72], [9.043, 9.441, 23.233], [1.455, 8.277, 22.47], [9.77, 1.353, 19.184], [9.025, 1.708, 15.616], [6.044, 6.345, 17.687], [8.123, 4.169, 19.758], [8.304, 7.541, 22.794], [4.402, 6.439, 19.24], [9.452, 2.59, 23.752], [3.093, 3.935, 15.062], [1.778, 2.666, 23.804], [1.88, 6.091, 23.683], [1.433, 0.674, 22.264], [2.628, 6.832, 15.06], [8.496, 7.966, 19.665], [3.207, 9.519, 15.338], [0.937, 1.863, 20.161], [10.541, 9.77, 21.671], [4.183, 7.71, 21.721], [2.899, 1.341, 17.832], [4.204, 4.366, 19.291], [6.467, -0.023, 24.01], [4.513, 5.226, 15.3], [4.763, 10.121, 19.362], [4.781, 2.373, 19.854], [9.649, 3.433, 18.638], [2.905, 7.985, 19.475], [2.477, 3.182, 16.749], [9.755, 9.726, 19.82], [8.216, 4.233, 23.118], [9.317, 5.843, 19.467], [6.746, 0.858, 21.706], [1.576, 1.704, 15.598], [5.882, 3.918, 14.202], [6.977, 2.672, 23.6], [9.608, 5.966, 23.13], [4.133, 0.86, 21.756], [4.334, 5.948, 23.641], [10.443, 2.691, 14.801], [3.009, 1.056, 23.403], [4.315, 4.348, 17.277], [10.253, 5.556, 12.774], [8.514, 7.936, 14.068], [4.784, 7.167, 16.429], [6.334, 4.734, 19.04], [6.702, 5.22, 16.163], [2.307, 8.666, 17.778], [8.148, 9.074, 15.305], [0.392, 9.379, 15.728], [9.1, 10.373, 16.339], [5.174, 8.968, 13.68], [5.074, 1.205, 13.986], [3.204, 0.872, 19.757], [7.521, 4.396, 11.438], [10.583, 0.569, 17.596], [7.418, 6.551, 13.962], [4.065, 8.031, 14.947], [6.107, 7.439, 13.006], [0.928, 7.465, 15.681], [7.453, 4.903, 14.585], [0.177, 6.69, 17.283], [4.84, 6.646, 13.959], [9.001, 10.568, 11.639]]}, "run_times": ["melt and quench of 2 cells with the learned potential PET-MAD, 64 runs (166 atoms): 2,218 to 4,771 s each on 4 vCPUs (AMD EPYC, Intel Xeon).", "r²SCAN relaxation, 128 runs (166 atoms): 93 to 1,556 s each on 16 vCPUs (AMD EPYC, Intel Xeon).", "HSE06 single point, 4 runs (166 atoms): 420 to 564 s each on 16 vCPUs (AMD EPYC)."]}